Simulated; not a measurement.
{"formula": "MgCd7O8", "space_group": "P3m1", "property": "point defect", "of": {"defect": "Cd vacancy", "site": ["Cd", "3d", 0.5026, 0.4974, 0.9916]}, "method": {"name": "HSE06 supercell at one k-point, with the atoms held where r²SCAN left them after a search in PBEsol, and corrected for its size", "program": "VASP 6.6.1, with our DFT code for the band gap and the permittivities, and pydefect 0.10.1 for the correction"}, "notes": ["Charges from +4 to −2 were calculated, in a supercell of 96 atoms whose images lie 11.2 Å apart. There, at one mean-value k-point, away from Γ, VASP relaxed 45 defect structures with PBEsol, and then, with r²SCAN, the best at each charge that the defect held. A relaxation stops, often at its first step in the second functional, once it is predicted to gain under 4 meV more in the first or 8 meV in the second, and that gain is counted. One that runs out of steps may have up to 50 meV left. The size correction (after Kumagai and Oba) uses a static permittivity of 9.7 to 11.0 by axis, from our DFT code's perturbation theory with r²SCAN. That functional gives this crystal a direct gap of only 0.51 eV, so the permittivity is a rough one, from a coarse k-mesh that avoids the points of high symmetry. Of three sites it is on the one that is lowest at a charge of −2, by 0.23 and 0.31 eV in PBEsol. Its other charges were started only there, and on another site its levels may differ.", "At a charge of 0 or above, the vacancy's holes can bond the anions around it in many ways. So further starting structures brought those anions together, or moved one towards the empty site. The most promising new structures, if any, were also relaxed in r²SCAN, and count where it finds them clearly lower. A still lower one isn't ruled out.", "Only the nearest neighbours are listed, so longer bonds may be left out.", "The remaining notes are on the crystal's structure and ground state.", "The gap of an oxide of Zn, Cd, In or tetravalent Sn in r²SCAN is often half the real one."], "caution": "Some of these results are doubtful; see the notes after them.", "structure": {"cell": {"a": 7.184, "c": 5.597}, "sites": [["Mg", "1a", 0, 0, 0], ["Cd", "1b", "1/3", "2/3", 0.4919], ["Cd", "3d", 0.5026, 0.4974, 0.9916], ["Cd", "3d", 0.8376, 0.1624, 0.498], ["O", "1a", 0, 0, 0.3512], ["O", "1b", "1/3", "2/3", 0.8873], ["O", "3d", 0.5019, 0.4981, 0.3877], ["O", "3d", 0.8464, 0.1536, 0.8947]], "relaxed_in": "r²SCAN", "starting_structure": "a calculated one, made by putting other elements into a structure from the Materials Project or the Crystallography Open Database and relaxing it with the learned potential PET-OMat"}, "values": {"host_band_gap_eV": 1.46, "stable_charges": null, "transition_levels": [{"charges": "+2/-1", "above_valence_band_eV": null, "below_conduction_band_eV": null}, {"charges": "-1/-2", "above_valence_band_eV": 1.12, "below_conduction_band_eV": 0.34}]}, "ground_state": {"method": "r²SCAN", "program": "our DFT code", "energy_above_hull_meV_per_atom": 89, "magnetic_order": "none"}, "notes_on_the_results": {"notes": ["VASP then ran HSE06 on seven of the defect's structures and on the perfect cell, with the atoms held. Those are the states that were stable in r²SCAN or might become so, and the hybrid hasn't tested any other charge. The valence-band top is the perfect cell's highest level, moved by r²SCAN's step from its k-point to the true top, and the gap of 1.5 eV is HSE06's by our DFT code.", "The study in r²SCAN has these doubts. The closed shell at a charge of 0 came out unstable beside a stable open one, from whose structure it wasn't started. So a lower form or spin of it may have been missed, and its energy and levels aren't settled. That charge may be the lowest in mid-gap, so the energy there isn't settled. The hybrid ran only on its structures, so a level beside a charge of 0 isn't settled here either.", "As the Fermi level rises through the gap, the defect's charge seems to go from +2 to −1, then −2. (+2/−1) isn't settled, and came out 0.81 eV above the valence-band top and 0.65 eV below the conduction-band bottom. It takes more than one electron at once (negative U), and there the charge +1 lies 0.01 eV higher and 0 lies 0.13 eV higher. (−1/−2) lies 1.12 eV above the valence-band top and 0.34 eV below the conduction-band bottom.", "Counting from the valence-band top, the study from r²SCAN's energies, in the same gap, has (+2/−1) at 0.64 eV; (−1/−2) at 1.28 eV. Not all of that study's levels are settled.", "At a charge of −2, its 4 nearest O (at first 2.19 to 2.22 Å away) move by up to 0.7 Å outwards. At a charge of −1, with one unpaired electron and 82% of the atoms' spin on one O, its 4 nearest O (at first 2.19 to 2.22 Å away) move by up to 0.7 Å outwards. At a charge of +2, one O atom nearby moves 2.2 Å, into the empty site, and then has 2 O at 1.49 Å.", "At a charge of +1, HSE06 leaves a force of 1.6 eV/Å, net of any in the perfect cell, on an atom of a localised state that misses being stable by 0.01 eV, so that state might gain up to some tenths of an eV by relaxing."], "on_the_method": {"known_error": "This sort of defect wasn't checked systematically, but donors' levels deeper than 0.1 eV were 0.3 eV from measured ones on average, and anion vacancies' 0.5 eV."}}, "run_times": {"this_property": ["Our DFT code, r²SCAN single point (16 atoms, 48 k-points): 10 s on 4 vCPUs (Intel Xeon).", "Our DFT code, HSE06 single point (16 atoms, 80 k-points): 66 s on 16 vCPUs (AMD EPYC).", "Our DFT code, r²SCAN single point with band energies (16 atoms, 96 k-points, bands at 4 k-points): 20 s on 4 vCPUs (AMD EPYC).", "Our DFT code, r²SCAN DFPT permittivity and Born charges with their ground state (16 atoms, 36 k-points): 3.5 min on 16 vCPUs (AMD EPYC).", "Our DFT code, r²SCAN DFPT Γ-point phonons with their ground state (16 atoms, 36 k-points): 27 min on 16 vCPUs (AMD EPYC).", "pydefect, finite-size charge corrections, 58 runs: 2 to 7 s each on 4 vCPUs (AMD EPYC), summing to 2.5 min.", "Its runs, timed or not, include those on the perfect crystal, and the semilocal search for the defect's structures."]}}